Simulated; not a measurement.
{"formula": "Y2CuSn4", "space_group": "Amm2", "property": "optical response and colour of a metal", "method": {"name": "r²SCAN", "program": "dft", "known_error": "In our tests on 21 metals, its reflectance near 633 nm missed the measured one by 4 percentage points in the median, but by 19 to 28 in copper, TiN and AuAl₂, and in an earlier test by 38 in VN."}, "notes": ["The spectrum is that of independent particles, without local fields or spin–orbit coupling. The free electrons' damping isn't calculated, but taken as 0.1 eV. The transitions between bands are smeared by 0.1 eV, and their lifetimes, which would smooth peaks and dips, are left out.", "A reflectance is a flat surface's at normal incidence, and the colour is that of its mirror reflection in daylight. They and ε are means over polarisations. The film is free-standing and has that mean ε, and the sunlight is AM1.5G. The sphere is far smaller than the wavelength, and a value for a range is a mean over photon energy.", "The lowest plasmon is taken as the first energy at which ε₁ rises through zero with an ε₂ under 2, or under 5 if that zero is sharp. The strongest peak of energy loss can lie far higher. Over 8 eV ε₁ often grazes zero, so the plasmon can be many eV wide, and another zero could have counted. Its energy hasn't been tested against measurement.", "The remaining notes are on the crystal's structure and ground state.", "r²SCAN puts grey tin, the reference for Sn, about 0.1 eV per atom too far below white tin, the metal (against the real difference in Mehl et al., arXiv:2010.07168). So a metal's formation energy can be about 0.1 eV too high for each Sn atom, as our fit to measured intermetallics also finds, with a wide scatter. That changes its energy above the hull only where elemental Sn is a competing phase."], "values": {"unscreened_plasma_energy_of_free_electrons_eV": 3.65, "least_unscreened_plasma_energy_over_polarisations_eV": 2.39, "polarisation_of_plasmon_and_onset": "along a", "lowest_plasmon_eV": 13.54, "interband_onset_eV": null, "reflectance_percent": {"450 nm": 53, "550 nm": 56, "633 nm": 57, "650 nm": 56}, "permittivity_at_633_nm": {"ε1": 0.56, "ε2": 24}, "interband_ε2": {"0.5 eV": 67, "0.75 eV": 39, "1 eV": 37, "1.25 eV": 30, "1.5 eV": 27, "2 eV": 23, "3 eV": 17, "5 eV": 7.8}, "colour_CIELAB": {"L*": 79, "a*": 0, "b*": 2, "C*": 2}, "sunlight_absorbed_by_an_opaque_piece_percent": 41, "daylight_through_a_10_nm_film_percent": 20, "width_of_hyperbolic_range_eV": 0.0, "absorption_of_a_small_sphere_in_water_um2_per_um3": {"400 to 700 nm": 13, "700 to 1350 nm": 4.6}, "mean_interband_ε2_from_800_to_2500_nm": 38}, "structure": {"cell": {"a": 4.342, "b": 4.353, "c": 18.091}, "sites": [["Y", "2a", 0, 0, 0], ["Y", "2b", 0.5, 0, 0.2129], ["Cu", "2a", 0, 0, 0.7813], ["Sn", "2a", 0, 0, 0.364], ["Sn", "2a", 0, 0, 0.645], ["Sn", "2b", 0.5, 0, 0.5426], ["Sn", "2b", 0.5, 0, 0.8629]], "relaxed_in": "r²SCAN", "starting_structure": "a guess, made by putting other elements into another crystal's structure, and relaxing or resizing it with learned potentials"}, "ground_state": {"method": "r²SCAN", "program": "dft", "energy_above_hull_meV_per_atom": 50, "magnetic_order": "none"}, "notes_on_the_results": {"notes": ["The free electrons' plasma energy is 3.65 eV (4.2 along a, 4.1 along b and 2.4 along c). The plasmon is given for light polarised along a, where the crystal conducts best. With the transitions between bands, the lowest plasmon lies at 13.54 eV, where that polarisation's ε₁ rises through zero and ε₂, with the free electrons' part, is 0.24.", "For light polarised along a, the ε₂ of the transitions between bands is already over 1 at 0.3 eV, the lowest energy that is looked at, so no onset is given. A clear window, in which it stays under 1 just above the plasmon, is looked for only where the plasmon lies under 5 eV.", "At 633 nm, by axis, ε is −2.9 + 26i along a, −2.2 + 20i along b and 6.8 + 26i along c. Depending on the polarisation, it reflects 60% along a, 56% along b and 54% along c, a contrast of 5 points by the unrounded values.", "The absorption of a small sphere of it in water has no strong, clear peak between 0.5 and 5 eV, but rises to 66 μm² per μm³ by 5 eV. The sphere's plasmon needs ε₁ near −3.5 and a small ε₂.", "From 0.3 eV, the lowest energy that is looked at, to 2.49 eV, ε₁ is negative for one polarisation and positive for another. But to count as hyperbolic it has to be larger in size than ε₂ in both, and no such range is 0.05 eV wide. Within that stretch it comes nearest at 0.45 eV, where ε is −29 + 95i along a, −47 + 82i along b and 16 + 61i along c."]}, "run_times": {"this_property": ["r²SCAN single point with independent-particle optics (7 atoms, 360 k-points, 180-point k-mesh for the optics, 107 bands, k·p interpolation between the k-points): 51 s on 4 vCPUs (AMD EPYC)."]}}